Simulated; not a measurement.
{"formula": "La5RuSn2", "space_group": "Pbam", "property": "optical response and colour of a metal", "method": {"name": "r²SCAN", "program": "dft", "known_error": "In our tests on 21 metals, its reflectance near 633 nm missed the measured one by 4 percentage points in the median, but by 19 to 28 in copper, TiN and AuAl₂, and in an earlier test by 38 in VN."}, "notes": ["The spectrum is that of independent particles, without local fields or spin–orbit coupling. The free electrons' damping isn't calculated, but taken as 0.1 eV. The transitions between bands are smeared by 0.1 eV, and their lifetimes, which would smooth peaks and dips, are left out.", "A reflectance is a flat surface's at normal incidence, and the colour is that of its mirror reflection in daylight. They and ε are means over polarisations. The film is free-standing and has that mean ε, and the sunlight is AM1.5G. The sphere is far smaller than the wavelength, and a value for a range is a mean over photon energy. The dip is the lowest clear local minimum from 390 to 750 nm, and its place is only rough.", "r²SCAN misplaces the f levels of La, so the transitions from or to them are unreliable.", "The lowest plasmon is taken as the first energy at which ε₁ rises through zero with an ε₂ under 2, or under 5 if that zero is sharp. The strongest peak of energy loss can lie far higher. Over 8 eV ε₁ often grazes zero, so the plasmon can be many eV wide, and another zero could have counted. Its energy hasn't been tested against measurement."], "structure": {"cell": {"a": 8.375, "b": 12.643, "c": 4.826}, "sites": [["La", "2a", 0, 0, 0], ["La", "4g", 0.1253, 0.3042, 0], ["La", "4h", 0.1921, 0.5664, 0.5], ["Ru", "2c", 0, 0.5, 0], ["Sn", "4h", 0.0845, 0.8294, 0.5]], "relaxed_in": "r²SCAN", "starting_structure": "a calculated one from the Alexandria database"}, "values": {"unscreened_plasma_energy_of_free_electrons_eV": 1.99, "least_unscreened_plasma_energy_over_polarisations_eV": 1.8, "polarisation_of_plasmon_and_onset": "along c", "lowest_plasmon_eV": 12.05, "interband_onset_eV": null, "reflectance_percent": {"450 nm": 51, "550 nm": 48, "633 nm": 48, "650 nm": 48}, "permittivity_at_633_nm": {"ε1": 4.4, "ε2": 18}, "dip_in_reflectance": {"wavelength_nm": 570, "reflectance_percent": 48}, "interband_ε2": {"0.5 eV": 40, "0.75 eV": 25, "1 eV": 26, "1.25 eV": 22, "1.5 eV": 21, "2 eV": 18, "3 eV": 14, "5 eV": 8.4}, "colour_CIELAB": {"L*": 75, "a*": 1, "b*": -2, "C*": 2}, "sunlight_absorbed_by_an_opaque_piece_percent": 49, "daylight_through_a_10_nm_film_percent": 26, "width_of_hyperbolic_range_eV": 0.0, "absorption_of_a_small_sphere_in_water_um2_per_um3": {"400 to 700 nm": 15, "700 to 1350 nm": 5.6}, "mean_interband_ε2_from_800_to_2500_nm": 26}, "ground_state": {"method": "r²SCAN", "program": "dft", "energy_above_hull_meV_per_atom": 0, "magnetic_order": "none"}, "notes_on_the_results": {"notes": ["The free electrons' plasma energy is 1.99 eV (2.0 along a, 1.8 along b and 2.2 along c). The plasmon is given for light polarised along c, where the crystal conducts best. That polarisation's ε₁ first rises through zero at 0.68 eV, but with an ε₂ of 31 that is too damped to count as a plasmon. The lowest zero that is sharp, or has little loss, is the plasmon at 12.05 eV.", "For light polarised along c, the ε₂ of the transitions between bands is already over 1 at 0.3 eV, the lowest energy that is looked at, so no onset is given. A clear window, in which it stays under 1 just above the plasmon, is looked for only where the plasmon lies under 5 eV.", "At 633 nm, depending on the polarisation, it reflects 48% along a, 51% along b and 46% along c, a contrast of 5 points.", "The absorption of a small sphere of it in water has no strong, clear peak between 0.5 and 5 eV, but rises to 62 μm² per μm³ by 5 eV. The sphere's plasmon needs ε₁ near −3.5 and a small ε₂.", "From 4.00 eV to 4.52 eV, ε₁ is negative for one polarisation and positive for another, and that is the widest of several such stretches. But to count as hyperbolic it has to be larger in size than ε₂ in both, and no such range is 0.05 eV wide. Within that stretch it comes nearest at 4.28 eV, where ε is −2.0 + 8.9i along a, −0.38 + 8.3i along b and 0.66 + 8.9i along c."]}, "run_times": {"this_property": ["r²SCAN single point with independent-particle optics (16 atoms, 126 k-points, 63-point k-mesh for the optics, 368 bands, k·p interpolation between the k-points): 91 s on 16 vCPUs (AMD EPYC)."]}}